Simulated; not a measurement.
{"property": "capture of carriers at a defect's level", "host": "monoclinic ZrO₂", "formula": "ZrO2", "space_group": "P2_1/c", "defect": "Tc on a site of Zr", "symbol": "Tc_Zr", "level": "(-3/-4)", "method": "Every value is calculated by DFT, and not measured, in our plane-wave PAW DFT code. Each is under its method's name: the screened hybrid HSE06; DD-r²SCAN, which is r²SCAN with a share of 1/ε∞ = 0.206 of unscreened exact exchange; the middle-range hybrid HISS; or plain r²SCAN, whose gap is too narrow. The cell has 144 sites, on r²SCAN's lattice, with one mean-value k-point and smooth cutoffs centred on 510 eV (HSE06 and HISS) and 540 eV (DD-r²SCAN and r²SCAN). Each charge's start came from a search of many sites, shapes and spins in r²SCAN and HSE06. HSE06 relaxed those starts. To find two states that a downhill path joins, one charge's structure is then given the other charge and relaxed. Each method relaxed both states at those spins, and followed each along the line through the minima, with closed shells kept unpolarised. Lower electronic states were searched for at both minima's structures, and not at the other points. The points take a looser SCF tolerance than the default, which moved a test's energy by under 0.2 meV. Where the carrier leaves its orbital on the defect, the difference of the two curves is extended as a straight line. Levels have Kumagai and Oba's correction (Phys. Rev. B 89, 195205), and count from that method's own band edges. The ions beyond the cell are added, as a second vibration that a point charge displaces, to the relaxation energies, Huang–Rhys factors, light, barriers and cross-sections. Cross-sections follow Alkauskas, Yan and Van de Walle (Phys. Rev. B 90, 075202), on each method's anharmonic curves. All take HSE06's electron–phonon coupling with the bands within 26 meV of the edge, uncorrected for the cell's charge, and a point charge's Sommerfeld factor at HSE06's harmonic mean mass. That analysis is by our own code. There is no spin–orbit coupling, dispersion term, vibrational entropy or narrowing of the gap by vibrations.", "lab_check": {"result": "This kind missed most of the marks that were set before it was compared with measurements. Only its levels passed. The figures are HSE06's, mostly for Si, Ge and GaN, and no gate oxide or silicon nitride was checked.", "levels": "Passed in HSE06 and DD-r²SCAN, and missed in the other two. 55 of 57 were found, and missed by 0.13 eV on average (10% of the gap), and by up to 0.67. DD-r²SCAN's missed by 0.13, HISS's by 0.18 and r²SCAN's by 0.28. Differences within a host missed by 0.14 eV, which is 90% of their mean size, though those over 0.2 eV had the right sign in 93% of pairs. The only three in oxides (Ga₂O₃ and ZnO) were all about 0.4 eV too shallow (34 to 71% of their depth). HSE06's gaps of GaN and AlN are 8% too narrow, and the other hybrids' 5 to 16% too wide. Oxides' gaps may be further off.", "relaxation_energies": "Missed. 20 were too large by 0.17 eV on average (53% of the measured mean), as an offset and not a factor, and the other hybrids' were larger still. In GaN about 0.07 eV of that comes from how the measured ones are defined. Changes within a host were good to 28%, and those over 0.1 eV had the right sign in 96% of pairs. Ten phonon energies were 37% too low, largely as they leave out the ions beyond the cell.", "light": "Missed. All 16 energies were too low, by 0.45 eV on average (17%; DD-r²SCAN's missed by 12% and HISS's by 11%) and by up to 1.3 in ZnO, though changes over 0.2 eV within a host all had the right sign. Ten widths in GaN were within 11% on average, but their order was unreliable.", "cross_sections": "Missed badly. 30 of 44 got a value. The 16 that release under three times their relaxation energy were off by a median factor of 10, and by up to 10⁵. The other 14 were off by a median factor of about 6,000, and by up to 10¹⁰ or more, nearly all too low, as were all 7 at attractive centres.", "barriers": "Missed. The cross-sections' own had a value for only 11, which missed by 0.02 eV on average, or as much as their size. Of the 16 classical barriers on the curves, 8 were under 0.1 eV, and the rest were 0.12 to 2.3 eV. So a high barrier or a small cross-section here doesn't show that the real capture is slow."}, "known_error": "A random sample, of 69 levels of 25 defects, was repeated in HSE06 in a cell about twice as large, at one k-point. In gaps over 2 eV the levels moved by 0.3% of the gap on average, the relaxation energies by 1.5% of their mean and the barriers by 5% of theirs. In narrower gaps those were 1.3%, 7% and 27%, the last mostly in a few cases. Cross-sections typically moved under twofold, but at worst by over 10⁵ (in Ge). By the later, fuller set of those repeats, about one in nine distances between the minima, and one in seven Huang–Rhys factors, moved by 10% or more. Searching 26 crossings in all coordinates changed their barriers by about 20% of their mean, and lowered 5 by over 0.1 eV. In a small cell, VASP's HSE06 repeated 172 sums of the two relaxation energies to 0.3% of their mean in the wider gaps, and to 0.5% in the narrower. In one more it ended in another electronic state, and was 55% higher. A barrier that rests on an extended curve is rough. Searching 47 defects again, with three times the random moves, found a state that was over 0.1 eV lower at 5 of their 154 stable charges (3%), all in oxides.", "definitions": "Q is the mass-weighted distance along the straight line from the higher charge's minimum (x = 0) to the lower's (x = 1). A charge's relaxation energy is its energy at the other's structure above its own minimum. Its phonon energy is from the cell's curvature along Q about that minimum, and its Huang–Rhys factor counts the phonons in its relaxation. A barrier on the curves is the least classical energy at which the two states meet, with the carrier at its band's edge. Tunnelling or a crossing off the line can make a real activation energy far lower, and a repulsive centre's field adds to it. Marcus's is (released − λ)²/4λ, for the mean relaxation energy λ, where the two are within twofold. A capture is inverted if it releases more than the final charge's relaxation energy. Light's energies are vertical ones, between the level and that band's edge. They're given where they lie in the gap and both charges keep the carrier on the defect, and don't show that it glows. A width is at half height, for a Gaussian. It takes one vibration along the line for all those in the cell, and so is narrower than they would give wherever soft and stiff ones both take part. A cross-section is for direct capture by many phonons alone, into one final structure, and is the coefficient over √(3kT/m), with the density-of-states mass. It leaves out capture through excited or hydrogen-like states, other vibrations, Auger capture and light, so a real one can be far larger. The carrier is taken to be in its band, though many oxides trap holes by themselves. A host's atom between the sites, with an empty site beside it, has sometimes just swung aside by about 1 Å, with its bonds whole. A small v is a vacancy.", "notes_with_values_in_HSE06_unless_they_name_another_method": ["In this host HSE06 traps a hole with no defect, about 0.18 eV from its band's edge. So a defect binds one only by as much as its level is deeper than that.", "Some of these results are doubtful; see the notes after them."], "band_gap_eV": {"HSE06": 5.29, "DD-r²SCAN": 6.01, "HISS": 6.14, "r²SCAN": 4.15}, "level_above_valence_band_eV": {"HSE06": 5.29, "DD-r²SCAN": 5.84, "HISS": 6.22, "r²SCAN": 4.47}, "distance_between_the_minima_u½Å": {"HSE06": 3.86, "DD-r²SCAN": 3.9, "HISS": 3.77, "r²SCAN": 3.94}, "longest_move_of_an_atom_Å": {"HSE06": 0.27, "DD-r²SCAN": 0.28, "HISS": 0.27, "r²SCAN": 0.29}, "part_of_each_relaxation_energy_from_ions_beyond_the_cell_eV": 0.27, "states": [{"charge": -3, "net_spin_μB": 2, "structure_in_HSE06": "One Tc lies 0.87 Å from a 7-fold site of Zr, with 4 O at 1.98 to 2.13 Å and 2 Zr at 2.71 to 2.75 Å.", "relaxation_energy_eV": {"HSE06": 1.33, "DD-r²SCAN": 1.42, "HISS": 1.44, "r²SCAN": 1.26}, "phonon_energy_meV": {"HSE06": 27, "DD-r²SCAN": 27, "HISS": 28, "r²SCAN": 25}, "Huang_Rhys_factor": {"HSE06": 43.0, "DD-r²SCAN": 45.0, "HISS": 45.0, "r²SCAN": 42.0}}, {"charge": -4, "net_spin_μB": 1, "structure_in_HSE06": "One Tc lies 0.96 Å from a 7-fold site of Zr, with 4 O at 1.99 to 2.13 Å and 3 Zr at 2.63 to 2.79 Å.", "relaxation_is_a_rough_one_from_an_extended_curve_in": "HSE06, DD-r²SCAN and r²SCAN", "relaxation_energy_eV": {"HSE06": 1.07, "DD-r²SCAN": 1.07, "HISS": 0.96, "r²SCAN": 1.05}, "phonon_energy_meV": {"HSE06": 27, "DD-r²SCAN": 27, "HISS": 28, "r²SCAN": 25}, "Huang_Rhys_factor": {"HSE06": 33.0, "DD-r²SCAN": 33.0, "HISS": 28.0, "r²SCAN": 34.0}}], "electron_capture": {"reaction": "Tc_Zr(-3) + e⁻ → Tc_Zr(-4)", "centre": "repulsive", "energy_released_eV": {"HSE06": 0.0, "DD-r²SCAN": 0.17, "HISS": -0.08, "r²SCAN": -0.31}, "Marcus's_barrier_eV": {"HSE06": 0.3, "DD-r²SCAN": 0.23, "HISS": 0.34, "r²SCAN": 0.47}, "absorbed_light_that_frees_the_carrier_eV": {"HSE06": 1.32, "DD-r²SCAN": 1.6, "HISS": 1.36, "r²SCAN": 0.95}, "doubts_on_the_cross_section": "The coupling along the line is very weak, as it is where symmetry forbids it, so other vibrations, or a band just past the edge, may carry the capture. A point charge overstates the repulsion of so heavy or weakly screened a carrier.", "direct_multiphonon_cross_section_at_300_K_cm²": {"HSE06": "under 1e-24", "DD-r²SCAN": "under 1e-24", "HISS": "under 1e-24", "r²SCAN": "under 1e-24"}, "in_HSE06": {"coupling_eV_per_u½Å": 0.0023, "coupling_taken_at": "Tc_Zr(-4)", "Sommerfeld_factor_at_300_K": 9.5e-06}}, "hole_capture": {"reaction": "Tc_Zr(-4) + h⁺ → Tc_Zr(-3)", "centre": "attractive", "energy_released_eV": {"HSE06": 5.29, "DD-r²SCAN": 5.84, "HISS": 6.22, "r²SCAN": 4.47}, "barrier_rests_on_an_extended_curve_in": "HSE06, DD-r²SCAN, HISS and r²SCAN", "barrier_on_the_curves_eV": {"HSE06": "over 2.5", "DD-r²SCAN": "over 2.5", "HISS": "over 2.5", "r²SCAN": "over 2.5"}, "Marcus's_barrier_eV": {"HSE06": "over 2.5", "DD-r²SCAN": "over 2.5", "HISS": "over 2.5", "r²SCAN": 2.38}, "emitted_light_eV": {"HSE06": 3.97, "DD-r²SCAN": 4.41, "HISS": 4.78, "r²SCAN": 3.2}, "its_width_at_0_K_eV": {"HSE06": 0.47, "DD-r²SCAN": 0.5, "HISS": 0.5, "r²SCAN": 0.48}, "doubts_on_the_cross_section": "In HSE06 the capture releases over three times its relaxation energy, where one vibration gives far too little, and other routes usually take over. The coupling along the line is very weak, as it is where symmetry forbids it, so other vibrations, or a band just past the edge, may carry the capture. An attractive centre often captures much faster through its hydrogen-like states.", "direct_multiphonon_cross_section_at_300_K_cm²": {"HSE06": "under 1e-24", "DD-r²SCAN": "under 1e-24", "HISS": "under 1e-24", "r²SCAN": "under 1e-24"}, "in_HSE06": {"coupling_eV_per_u½Å": 0.003, "coupling_taken_at": "Tc_Zr(-4)", "Sommerfeld_factor_at_300_K": 52.0}}, "agreement_between_methods": {"the_level_lies": {"outside the gap": "HSE06, HISS and r²SCAN", "in the gap's upper half": "DD-r²SCAN"}, "the_lower_barrier_on_the_curves_is": {"the electron's": "HSE06, DD-r²SCAN, HISS and r²SCAN"}, "the_electron's_capture_is": {"not inverted": "HSE06, DD-r²SCAN, HISS and r²SCAN"}, "the_hole's_capture_is": {"inverted": "HSE06, DD-r²SCAN, HISS and r²SCAN"}, "range_of_λ_among_the_hybrids_as_percent_of_its_mean": 4}, "atoms_in_HSE06": {"orbital_that_takes_the_carrier": "By Löwdin's projections at x = 0.5 and one k-point, which can make like atoms differ, it has 59% on Tc1 (mostly d) and 16% on Zr3 (mostly d), and 2% on the half of the atoms that is furthest from the defect.", "bonds_and_near_distances_that_change_most_Å_from_-3_to_-4": ["Zr3–Tc1 3.185 → 2.738", "Zr3–O7 2.171 → 2.382", "O6–Zr3 2.270 → 2.459", "Zr1–Tc1 2.708 → 2.631", "Zr3–O5 2.050 → 2.117", "O4–Zr4 2.149 → 2.088"], "columns": "atom | place at x = 0, in Å from the defect's middle | move to x = 1, in Å | moments at x = 0 and 1, in μB | Bader charges likewise", "nearest_atoms": ["Tc1 | 0.00 0.00 0.00 | -0.03 -0.12 0.16 | 1.82 1.03 | 1.03 0.71", "O1 | -1.55 -0.65 1.04 | -0.22 0.17 0.00 | 0.09 0.06 | -1.28 -1.26", "O2 | -0.94 0.16 -1.80 | -0.05 -0.07 0.11 | 0.04 0.00 | -1.28 -1.29", "O3 | 1.77 -0.36 -1.02 | -0.05 0.01 0.03 | 0.05 0.03 | -1.33 -1.34", "O4 | 0.96 -0.26 1.88 | 0.19 0.00 0.06 | 0.03 0.00 | -1.35 -1.34", "Zr1 | 1.98 -1.75 0.59 | 0.01 0.01 0.01 | -0.07 -0.05 | 2.53 2.48", "Zr2 | 0.28 -1.34 -2.39 | -0.01 0.01 0.05 | -0.07 -0.04 | 2.54 2.54", "Zr3 | -0.65 -1.33 2.82 | 0.02 0.07 -0.25 | 0.01 -0.06 | 2.72 2.50", "Zr4 | 1.61 1.30 3.21 | 0.02 0.01 0.03 | 0.00 0.00 | 2.72 2.71", "O5 | -1.84 0.14 3.60 | 0.02 0.02 -0.01 | 0.00 0.00 | -1.34 -1.35", "O6 | 0.50 -0.29 4.47 | 0.03 0.04 0.01 | 0.00 0.00 | -1.39 -1.39", "O7 | 0.05 -2.83 4.23 | 0.02 0.00 -0.01 | 0.00 0.00 | -1.40 -1.40"]}, "curves_in_HSE06": {"columns": "x | Q in u½Å | the cell's energy in eV above its own minimum, of Tc_Zr(-3) | of Tc_Zr(-4). Brackets mark a point that the curve leaves out, as one charge's electrons are changing their state there or before it, and a dash one that wasn't obtained.", "points": ["-1.29 | -4.98 | 2.613 | (3.036)", "-0.97 | -3.74 | 1.416 | (1.863)", "-0.66 | -2.54 | 0.620 | (1.090)", "-0.35 | -1.33 | 0.162 | (0.652)", "0.00 | 0.00 | 0.000 | (0.509)", "0.25 | 0.96 | 0.075 | 0.485", "0.50 | 1.93 | 0.286 | 0.252", "0.75 | 2.89 | 0.622 | 0.072", "1.00 | 3.86 | 1.058 | 0.000", "1.36 | 5.25 | (1.658) | 0.195", "1.62 | 6.25 | – | 0.630", "1.89 | 7.30 | – | 1.429", "2.16 | 8.33 | – | 2.632"]}, "host_crystal": {"primitive_cell_Å": ["5.1534 0.0000 -0.0098", "0.0000 5.2249 0.0000", "-0.8617 0.0000 5.2606"], "supercell_matrix": [[-1, -2, -1], [1, -2, 1], [-2, 1, 1]], "nearest_image_Å": 12.5, "means_over_directions_in_r²SCAN": {"optical_permittivity": 4.86, "static_permittivity": 20.1, "mean_longitudinal_optical_phonon_meV": 87}, "masses_of_one_band_and_valley_in_HSE06": {"electron": {"density_of_states": 3.1, "harmonic_mean": 1.4}, "hole": {"density_of_states": 3.3, "harmonic_mean": 2.6}}}, "notes_on_the_results": {"notes_with_values_in_HSE06_unless_they_name_another_method": ["Tc_Zr(-3) is never the lowest charge (a negative U), by at least 0.01 eV: -2 and -5 are equal at 4.98 eV from the valence band's edge.", "In the search for starts Tc_Zr(-3) had another spin within 0.1 eV, so its spin is undecided.", "In r²SCAN the search's lowest Tc_Zr(-3) had a net spin of 0 μB, but that method's values here are at HSE06's spin.", "This Tc_Zr(-4) lies 0.17 eV above the lowest that was found at that charge, and so is metastable. The level between the two charges' lowest states is at 5.12 eV from the valence band's edge.", "Tc_Zr(-4) is never the lowest charge (a negative U), by at least 0.16 eV: -2 and -5 are equal at 4.98 eV from the valence band's edge.", "At the other charge's structure Tc_Zr(-4) has a lower electronic state than the one whose values are given: by 0.22 eV in HISS (net spin 3 μB).", "In HSE06, HISS and r²SCAN the level lies outside the gap, so one of the two charges would give up its carrier to a band."]}, "run_times": ["HSE06 relaxation and search for lower electronic states in our DFT code, 4 runs (144 atoms): 30 to 47 s each on one H100.", "HSE06 in our DFT code: both charges' relaxations, the points of both curves, and the searches for lower electronic states (144 atoms): 266 s on one H100.", "HSE06 relaxation of the perfect supercell, and band edges in the primitive cell, in our DFT code (144 atoms): 16 s on one H200.", "HSE06 electron–phonon couplings with the band edges in our DFT code (144 atoms): 100 s on one H100.", "DD-r²SCAN in our DFT code: both charges' relaxations, the points of both curves, and the searches for lower electronic states (144 atoms): 330 s on one H100.", "DD-r²SCAN relaxation of the perfect supercell, and band edges in the primitive cell, in our DFT code (144 atoms): 24 s on one H200.", "HISS in our DFT code: both charges' relaxations, the points of both curves, and the searches for lower electronic states (144 atoms): 317 s on one H100.", "HISS relaxation of the perfect supercell, and band edges in the primitive cell, in our DFT code (144 atoms): 33 s on one H200.", "r²SCAN in our DFT code: both charges' relaxations, the points of both curves, and the searches for lower electronic states (144 atoms): 1,293 s on 32 vCPUs (AMD EPYC 9755).", "r²SCAN relaxation of the perfect supercell, and band edges in the primitive cell, in our DFT code (144 atoms): 12 s on 32 vCPUs (AMD EPYC)."]}